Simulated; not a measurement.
{"formula": "SrMo6S8", "space_group": "R-3", "property": "optical response and colour of a metal", "method": {"name": "r²SCAN", "program": "dft", "known_error": "In our tests on 21 metals, its reflectance near 633 nm missed the measured one by 4 percentage points in the median, but by 19 to 28 in copper, TiN and AuAl₂, and in an earlier test by 38 in VN."}, "notes": ["The spectrum is that of independent particles, without local fields or spin–orbit coupling. The free electrons' damping isn't calculated, but taken as 0.1 eV. The transitions between bands are smeared by 0.1 eV, and their lifetimes, which would smooth peaks and dips, are left out.", "A reflectance is a flat surface's at normal incidence, and the colour is that of its mirror reflection in daylight. They and ε are means over polarisations. The film is free-standing and has that mean ε, and the sunlight is AM1.5G. The sphere is far smaller than the wavelength, and a value for a range is a mean over photon energy.", "These are the figures of the magnetic order that is given, and can change much with that order. The plasma energy and colour can be far off if the moments are false.", "The lowest plasmon is taken as the first energy at which ε₁ rises through zero with an ε₂ under 2, or under 5 if that zero is sharp. The strongest peak of energy loss can lie far higher. Over 8 eV ε₁ often grazes zero, so the plasmon can be many eV wide, and another zero could have counted. Its energy hasn't been tested against measurement."], "caution": "The crystal's structure or ground state is in some doubt; see the notes after the results.", "structure": {"cell": {"a": 9.314, "c": 11.623}, "sites": [["Sr", "3a", 0, 0, 0], ["Mo", "18f", 0.0133, 0.1704, 0.4052], ["S", "6c", 0, 0, 0.2467], ["S", "18f", 0.0115, 0.3768, 0.2517]], "relaxed_in": "r²SCAN", "starting_structure": "a measured one from the Crystallography Open Database"}, "values": {"unscreened_plasma_energy_of_free_electrons_eV": 0.97, "least_unscreened_plasma_energy_over_polarisations_eV": 0.88, "polarisation_of_plasmon_and_onset": "along c", "lowest_plasmon_eV": 20.11, "interband_onset_eV": null, "reflectance_percent": {"450 nm": 40, "550 nm": 46, "633 nm": 40, "650 nm": 40}, "permittivity_at_633_nm": {"ε1": 19, "ε2": 5.2}, "interband_ε2": {"0.5 eV": 14, "0.75 eV": 8.3, "1 eV": 3.3, "1.25 eV": 2.2, "1.5 eV": 0.99, "2 eV": 5.7, "3 eV": 13, "5 eV": 11}, "colour_CIELAB": {"L*": 72, "a*": -5, "b*": 4, "C*": 7}, "sunlight_absorbed_by_an_opaque_piece_percent": 64, "daylight_through_a_10_nm_film_percent": 30, "width_of_hyperbolic_range_eV": 0.0, "absorption_of_a_small_sphere_in_water_um2_per_um3": {"400 to 700 nm": 6.9, "700 to 1350 nm": 1.4}, "mean_interband_ε2_from_800_to_2500_nm": 5.0}, "ground_state": {"method": "r²SCAN", "program": "dft", "energy_above_hull_meV_per_atom": 0, "magnetic_order": "ferromagnetic"}, "notes_on_the_results": {"notes": ["The free electrons' plasma energy is 0.97 eV (0.9 across c and 1.1 along c). The plasmon is given for light polarised along c, where the crystal conducts best. That polarisation's ε₁ first rises through zero at 0.21 eV, but with an ε₂ of 23 that is too damped to count as a plasmon. The lowest zero that is sharp, or has little loss, is the plasmon at 20.11 eV.", "Up to 8 eV, the mean ε₂ of the transitions between bands has local peaks of 16 at 2.4 eV and 14 at 3.1 eV. For light polarised along c, the ε₂ of the transitions between bands is already over 1 at 0.3 eV, the lowest energy that is looked at, so no onset is given. But it falls under 1 higher up. Counting only energies below 5 eV, it stays there longest from 1.35 eV, and that stretch ends at 1.64 eV. A clear window, in which it stays under 1 just above the plasmon, is looked for only where the plasmon lies under 5 eV.", "Between 0.5 and 5 eV, a small sphere of it in water absorbs with its most prominent peak at 0.88 eV, where its cross-section for each volume is 4.1 μm² per μm³ and ε is 6.2 + 8.1i for the polarisation that absorbs most. By 5 eV that cross-section has risen further, to 37. The sphere's plasmon needs ε₁ near −3.5 and a small ε₂.", "From 5.70 eV to 5.82 eV, ε₁ is negative for one polarisation and positive for another. But to count as hyperbolic it has to be larger in size than ε₂ in both, and no such range is 0.05 eV wide. Within that stretch it comes nearest at 5.78 eV, where ε is 0.38 + 10i across c and −0.38 + 10i along c.", "The remaining notes are on the crystal's structure and ground state.", "DFT often gives a metal weak moments that the real one lacks, so this one's may not be real.", "The ground state's Fermi level lies about 0.4 eV below a gap of about 1.2 eV, with 2 holes between them for every 15 atoms."]}, "run_times": {"this_property": ["r²SCAN single point with independent-particle optics (15 atoms, 324 k-points, 119 empty bands, spin-polarised): 38 min on 16 vCPUs (AMD EPYC)."]}}